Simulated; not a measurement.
{"formula": "C13H18BrNO2", "space_group": "P-1", "property": "band gap", "method": {"name": "HSE06, without phonons or spin–orbit coupling, but for the values that name the coupling", "program": "dft", "known_error": ""}, "notes": ["Coordinates of k are in the reciprocal axes of the conventional cell."], "structure": {"cell": {"a": 5.469, "b": 7.281, "c": 16.75, "alpha": 92.09, "beta": 98.33, "gamma": 107.33}, "sites": [["C", "2i", 0.0042, 0.3252, 0.2169], ["C", "2i", 0.0178, 0.1662, 0.8225], ["C", "2i", 0.0445, 0.7288, 0.7059], ["C", "2i", 0.1561, 0.322, 0.3594], ["C", "2i", 0.1634, 0.8327, 0.3253], ["C", "2i", 0.2078, 0.6825, 0.9266], ["C", "2i", 0.2146, 0.7234, 0.8494], ["C", "2i", 0.2189, 0.9019, 0.2432], ["C", "2i", 0.2583, 0.4293, 0.2076], ["C", "2i", 0.4043, 0.9009, 0.3899], ["C", "2i", 0.4079, 0.4237, 0.3509], ["C", "2i", 0.447, 0.7329, 0.9888], ["C", "2i", 0.4551, 0.4768, 0.2741], ["H", "2i", 0.0088, 0.8845, 0.3435], ["H", "2i", 0.0256, 0.6122, 0.9471], ["H", "2i", 0.1111, 0.1596, 0.9494], ["H", "2i", 0.1037, 0.3228, 0.8261], ["H", "2i", 0.0902, 0.6747, 0.32], ["H", "2i", 0.1455, 0.0261, 0.0941], ["H", "2i", 0.1682, 0.102, 0.8118], ["H", "2i", 0.1834, 0.8098, 0.0829], ["H", "2i", 0.2397, 0.8081, 0.6976], ["H", "2i", 0.2919, 0.0601, 0.248], ["H", "2i", 0.3021, 0.4741, 0.1489], ["H", "2i", 0.3728, 0.8488, 0.2254], ["H", "2i", 0.3701, 0.8412, 0.4475], ["H", "2i", 0.4033, 0.7961, 0.8335], ["H", "2i", 0.3494, 0.4423, 0.7332], ["H", "2i", 0.4703, 0.0581, 0.4009], ["H", "2i", 0.4376, 0.5373, 0.5974], ["H", "2i", 0.4364, 0.143, 0.6289], ["O", "2i", 0.3335, 0.216, 0.0341], ["O", "2i", 0.4172, 0.7215, 0.0621], ["N", "2i", 0.0521, 0.8817, 0.0971], ["Br", "2i", 0.0829, 0.2514, 0.4635]], "relaxed_in": "r²SCAN+rVV10", "starting_structure": "a measured one from the Crystallography Open Database"}, "values": {"band_gap_eV": 3.82, "gap_type": "indirect", "valence_top_at": "zone-boundary point k = (0.5, 0, 0)", "conduction_bottom_at": "zone-boundary point k = (0, 0.5, 0)", "least_direct_gap_eV": 3.96, "least_direct_gap_at": "zone-boundary point k = (0, 0, 0.5)", "band_gap_with_spin_orbit_eV": 3.82}, "ground_state": {"method": "r²SCAN+rVV10", "program": "dft", "energy_above_hull_meV_per_atom": 159, "band_gap_eV": 3.06, "magnetic_order": "none"}, "notes_on_the_results": {"notes": ["Spin–orbit coupling doesn't change the gap in r²SCAN on this structure, and so is taken not to change HSE06's."]}, "run_times": {"this_property": ["HSE06 single point with band energies (70 atoms, 12 k-points, bands at 6 k-points): 32 s on 32 vCPUs (Intel Xeon).", "r²SCAN single point, 2 runs (70 atoms): 15 s (18 k-points) and 42 s (70 k-points) on 16 vCPUs (Intel Xeon).", "r²SCAN single point with band energies, 2 runs (70 atoms, 18 k-points): 13 s (bands at 36 k-points) and 38 s (bands at 68 k-points) on 16 vCPUs.", "r²SCAN+SOC single point with band energies (70 atoms, 18 k-points, with a search for the band edges over many further k-points): 16 s on 16 vCPUs (AMD EPYC).", "Together these used 50 vCPU-minutes.", "Of these, the runs added for a study of the band edges with spin–orbit coupling (methods run: r²SCAN, r²SCAN+SOC) used 33 vCPU-minutes.", "A calculation may also rest on runs that weren't added for it."]}}